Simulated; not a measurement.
{"formula": "SrZr4Se8", "space_group": "R-3m", "property": "surface energy and work function", "of": {"face": "(0 1 -1 2)", "terminations": ["2 Se, with 2 Zr at 0.13 Å beneath it as cut", "2 Se, with SrZr2 at 0.09 Å beneath it as cut"]}, "method": {"name": "r²SCAN+rVV10 on a slab", "program": "dft", "known_error": "In our r²SCAN tests, work functions were 0.2 eV too low on average and up to 0.7 (37 faces of 16 crystals), and five elements' mean surface energies within 21% of measurement; compounds' are untested."}, "notes": ["Those differ slightly, which adds to the error of any difference between the runs, and can by itself fail a check.", "The surface stress is rough: in our test on one face of a metal, it went from 0.8 to 1.9 N/m with the mesh and the thickness.", "The cut breaks 6.2 Zr–Se (2.68 to 2.73 Å) and 1.6 Sr–Se (3.01 Å) bonds per nm², for the two new faces together.", "The slab's two sides differ, so its energy and stress are their means, and any pair of numbers is in the order of the terminations.", "The slab is bare and stoichiometric. A learned potential (PET-OMat) chose its cut and starting positions, from which r²SCAN+rVV10 relaxed it, with its middle held. A reconstruction may have been missed, and no other thickness was tried."], "values": {"mean_surface_energy_J_per_m2": 0.57, "work_function_eV": [4.77, 3.92], "mean_tensile_surface_stress_averaged_over_directions_N_per_m": 0.4, "outer_atoms_move_out_from_slab_middle_A": [{"Se": {"least": 0.09, "greatest": 0.64}}, {"Se": 0.51}]}, "structure": {"cell": {"a": 7.556, "c": 21.859}, "sites": [["Sr", "3a", 0, 0, 0], ["Zr", "3b", 0, 0, 0.5], ["Zr", "9d", 0.5, 0, 0.5], ["Se", "6c", 0, 0, 0.2393], ["Se", "18h", 0.1636, 0.8364, 0.5737]], "relaxed_in": "r²SCAN+rVV10", "starting_structure": "a calculated one from the Alexandria database", "slab": {"atoms": 26, "thickness_A": 11.2, "surface_cell": {"a": 7.56, "b": 8.49, "gamma": 90.0}}}, "ground_state": {"method": "r²SCAN+rVV10", "program": "dft", "energy_above_hull_meV_per_atom": 8, "magnetic_order": "none"}, "run_times": {"this_property": ["The learned potential PET-OMat, first guess at the structure, which DFT may not use (13 atoms): 11 s on 4 vCPUs (AMD EPYC).", "The learned potential PET-OMat, screening and relaxations of candidate slabs, 3 runs (at most 112 atoms): from 72 s (1 face) to 6.0 min (13 faces) on 16 vCPUs (AMD EPYC), summing to 8.6 min.", "r²SCAN+rVV10 relaxation in a fixed cell (26 atoms, 25 k-points, cell with vacuum, 3 steps): 3.7 min on 16 vCPUs (Intel Xeon).", "r²SCAN+rVV10 single point (26 atoms, 64 k-points, cell with vacuum): 89 s on 16 vCPUs (Intel Xeon).", "r²SCAN+rVV10 single point, 4 runs: from 40 s (13 atoms, 576 k-points) to 2.5 min (52 atoms, 40 k-points, cell with vacuum) on 16 vCPUs (Intel Xeon), summing to 6.1 min.", "r²SCAN+rVV10 relaxation in a fixed cell, 3 runs (cell with vacuum): from 50 s (26 atoms, 25 k-points, 9 steps) to 1.7 min (26 atoms, 25 k-points, 6 steps) on 16 vCPUs, summing to 3.9 min.", "r²SCAN+rVV10 single point (26 atoms, 360 k-points): 2.6 min on 16 vCPUs (AMD EPYC).", "r²SCAN+rVV10 single point, 2 runs (13 atoms): 2.1 min (704 k-points) and 2.7 min (672 k-points) on 4 vCPUs.", "Together these used 7.4 vCPU-hours.", "These runs were for 4 cuts of its faces together."]}}